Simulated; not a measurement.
{"formula": "Cu2InSnS4", "space_group": "I-42m", "property": "orbital make-up of the electronic states", "method": {"name": "r²SCAN, with Löwdin's projections of the states", "program": "our DFT code", "known_error": "In our tests on 61 crystals, our DFT code and VASP agreed within 0.05 eV on a centre and 1 point on a share nine times in ten, but another choice of orbitals often changes a share by 10 to 60% of itself, and typically moves a centre by 0.1 eV, or by 0.3 for an early metal's d and 0.7 for a metal's p."}, "notes": ["Our DFT code projects the states on free atoms' orbitals, made orthogonal by Löwdin's method, and our own script averages over energy, so counts and shares are approximate.", "A shell's centre is the mean energy of the middle 80% of its filled states, over all its element's atoms, and its marks are the means around their 10% and 90% points. Its count includes its share of the bonds, so a formally empty shell has one too.", "Energies are from the Fermi level, and states are counted down to −12 eV, or −17 for In 5s, In 5p, Sn 5s, Sn 5p and S 3p. A shell may have gaps between its marks, so its centre is a mean and needn't be a level. Weight in a distant band can pull a mark far out, and the centre too.", "Densities of states are of both spins, and are converged to about 5%, except beside narrow peaks and in dips. Those at the Fermi level are averaged over about 0.1 eV, so beside a steep edge they take in its tail.", "The rest of the states lies in shells that aren't named, such as most elements' outer s, or in no orbital, as between the atoms. Most metals' empty p shells aren't projected on, so their neighbours' counts and shares take in part of that weight.", "These states are calculated without spin–orbit coupling, which would split In 5p and Sn 5p."], "values": {"filled_shells": {"Cu 3d": {"electrons_per_atom": 9.7, "centre_eV": -2.41, "lower_mark_eV": -4.4, "upper_mark_eV": -1.3}, "In 5s": {"electrons_per_atom": 1.0, "centre_eV": -7.7, "lower_mark_eV": -14.6, "upper_mark_eV": -3.3}, "In 5p": {"electrons_per_atom": 1.5, "centre_eV": null, "lower_mark_eV": null, "upper_mark_eV": -2.2}, "Sn 5s": {"electrons_per_atom": 1.7, "centre_eV": -6.85, "lower_mark_eV": -11.4, "upper_mark_eV": -0.5}, "Sn 5p": {"electrons_per_atom": 1.7, "centre_eV": null, "lower_mark_eV": null, "upper_mark_eV": -2.2}, "S 3p": {"electrons_per_atom": 4.7, "centre_eV": -4.48, "lower_mark_eV": -6.8, "upper_mark_eV": -1.5}}, "states_at_the_fermi_level_per_eV_per_atom": 0.38, "mean_states_per_eV_per_atom_in_ranges_from_the_fermi_level": {"−1.5 to 0 eV": 0.46, "−0.3 to 0 eV": 0.31, "0 to 0.3 eV": 0.41, "0 to 1.5 eV": 0.15}, "shares_at_the_fermi_level_percent": {"S 3p": 54, "Sn 5s": 23, "Cu 3d": 11, "In 5p": 3, "Sn 5p": 1, "In 5s": 1, "the rest": 7}, "states_at_the_fermi_level_per_eV_per_atom_of_its_element": {"Cu 3d": 0.17, "In 5s": 0.02, "In 5p": 0.084, "Sn 5s": 0.7, "Sn 5p": 0.037, "S 3p": 0.41}}, "structure": {"cell": {"a": 5.685, "c": 10.924}, "sites": [["Cu", "4d", 0, 0.5, 0.25], ["In", "2a", 0, 0, 0], ["Sn", "2b", 0, 0, 0.5], ["S", "8i", 0.2402, 0.2402, 0.1439]], "relaxed_in": "r²SCAN", "starting_structure": "a calculated one from the Alexandria database"}, "ground_state": {"method": "r²SCAN", "program": "our DFT code", "energy_above_hull_meV_per_atom": 94, "magnetic_order": "none"}, "notes_on_the_results": {"notes": ["Part of In 5p lies far down, among the s bands, which pull its lower mark down to −14.3 eV, and can pull its centre too, which comes out at −7.22 eV, so neither is given as a value.", "Part of Sn 5p lies far down, among the s bands, which pull its lower mark down to −14.1 eV, and can pull its centre too, which comes out at −5.84 eV, so neither is given as a value.", "Within 1.5 eV of the Fermi level the density of states, per eV and atom and averaged over about 0.1 eV, is highest (1.13) at −1.20 eV. It stays above half of that from −2.68 to −1.02 eV, which reaches beyond those 1.5 eV. Unaveraged, it is under 0.002, as in a gap or a very light band, from about +0.32 to +1.17 eV."]}, "run_times": {"this_property": ["Our DFT code, r²SCAN single point with density of states (8 atoms, 7×7×7 k-mesh, 13×13×13 k-mesh for the density of states): 23 s on 16 vCPUs (AMD EPYC)."]}}